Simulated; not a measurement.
{"formula": "TaIrAl", "space_group": "I4mm", "property": "optical response and colour of a metal", "method": {"name": "r²SCAN", "program": "dft", "known_error": "In our tests on 21 metals, its reflectance near 633 nm missed the measured one by 4 percentage points in the median, but by 19 to 28 in copper, TiN and AuAl₂, and in an earlier test by 38 in VN."}, "notes": ["The spectrum is that of independent particles, without local fields or spin–orbit coupling. The free electrons' damping isn't calculated, but taken as 0.1 eV. The transitions between bands are smeared by 0.1 eV, and their lifetimes, which would smooth peaks and dips, are left out.", "A reflectance is a flat surface's at normal incidence, and the colour is that of its mirror reflection in daylight. They and ε are means over polarisations. The film is free-standing and has that mean ε, and the sunlight is AM1.5G. The sphere is far smaller than the wavelength, and a value for a range is a mean over photon energy. The dip is the lowest clear local minimum from 390 to 750 nm, and its place is only rough.", "The lowest plasmon is taken as the first energy at which ε₁ rises through zero with an ε₂ under 2, or under 5 if that zero is sharp. The strongest peak of energy loss can lie far higher. Over 8 eV ε₁ often grazes zero, so the plasmon can be many eV wide, and another zero could have counted. Its energy hasn't been tested against measurement."], "caution": "The crystal's structure or ground state is in some doubt; see the notes after the results.", "structure": {"cell": {"a": 2.906, "c": 10.796}, "sites": [["Ta", "2a", 0, 0, 0], ["Ir", "2a", 0, 0, 0.3258], ["Al", "2a", 0, 0, 0.6827]], "relaxed_in": "r²SCAN", "starting_structure": "a calculated one from the Alexandria database"}, "values": {"unscreened_plasma_energy_of_free_electrons_eV": 4.69, "least_unscreened_plasma_energy_over_polarisations_eV": 4.27, "polarisation_of_plasmon_and_onset": "along c", "lowest_plasmon_eV": 22.05, "interband_onset_eV": null, "reflectance_percent": {"450 nm": 46, "550 nm": 49, "633 nm": 49, "650 nm": 48}, "permittivity_at_633_nm": {"ε1": 13, "ε2": 20}, "dip_in_reflectance": {"wavelength_nm": 490, "reflectance_percent": 43}, "interband_ε2": {"0.5 eV": 24, "0.75 eV": 27, "1 eV": 19, "1.25 eV": 9.7, "1.5 eV": 17, "2 eV": 21, "3 eV": 20, "5 eV": 13}, "colour_CIELAB": {"L*": 75, "a*": 2, "b*": 2, "C*": 3}, "sunlight_absorbed_by_an_opaque_piece_percent": 49, "daylight_through_a_10_nm_film_percent": 22, "width_of_hyperbolic_range_eV": 0.05, "absorption_of_a_small_sphere_in_water_um2_per_um3": {"400 to 700 nm": 9.6, "700 to 1350 nm": 6.0}, "mean_interband_ε2_from_800_to_2500_nm": 19}, "ground_state": {"method": "r²SCAN", "program": "dft", "energy_above_hull_meV_per_atom": 91, "magnetic_order": "none"}, "notes_on_the_results": {"notes": ["The free electrons' plasma energy is 4.69 eV (4.3 across c and 5.4 along c). The plasmon is given for light polarised along c, where the crystal conducts best. That polarisation's ε₁ first rises through zero at 1.45 eV, but with an ε₂ of 10 that is too damped to count as a plasmon. The lowest zero that is sharp, or has little loss, is the plasmon at 22.05 eV.", "Up to 8 eV, the mean ε₂ of the transitions between bands has local peaks of 27 at 0.8 eV, 21 at 2.1 eV, 20 at 3.2 eV and 19 at 4.1 eV. For light polarised along c, the ε₂ of the transitions between bands is already over 1 at 0.3 eV, the lowest energy that is looked at, so no onset is given. A clear window, in which it stays under 1 just above the plasmon, is looked for only where the plasmon lies under 5 eV.", "At 633 nm, depending on the polarisation, it reflects 51% across c and 44% along c, a contrast of 7 points.", "Between 0.5 and 5 eV, a small sphere of it in water absorbs with its most prominent peak at 2.36 eV, where its cross-section for each volume is 12 μm² per μm³ and ε is 4.0 + 9.7i for the polarisation that absorbs most. By 5 eV that cross-section has risen further, to 40. The sphere's plasmon needs ε₁ near −3.5 and a small ε₂.", "From 1.19 eV to 1.24 eV the crystal is hyperbolic: ε₁ is negative for one polarisation and positive for another, and in both larger in size than ε₂. The loss matters least at 1.21 eV, where ε is 12 + 10i across c and −12 + 9.6i along c. Its lower end is set by the positive ε₁, and just beyond it ε is 9.7 + 10i across c. Its upper end is set by the negative ε₁, and just beyond it ε is −8.9 + 9.4i along c.", "The remaining notes are on the crystal's structure and ground state.", "Another structure of this formula, one from OQMD in space group P-62m, lies 38 meV per atom below the crystal."]}, "run_times": {"this_property": ["r²SCAN single point with independent-particle optics (3 atoms, 1,600 k-points, 42 bands, k·p interpolation between the k-points): 40 s on 4 vCPUs (Intel Xeon)."]}}